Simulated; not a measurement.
{"formula": "Nb2NiTe5", "space_group": "Cmcm", "property": "optical response and colour of a metal", "method": {"name": "r²SCAN+rVV10", "program": "dft", "known_error": "In our tests on 21 metals, its reflectance near 633 nm missed the measured one by 4 percentage points in the median, but by 19 to 28 in copper, TiN and AuAl₂, and in an earlier test by 38 in VN."}, "notes": ["The spectrum is that of independent particles, without local fields or spin–orbit coupling. The free electrons' damping isn't calculated, but taken as 0.1 eV. The transitions between bands are smeared by 0.1 eV, and their lifetimes, which would smooth peaks and dips, are left out.", "A reflectance is a flat surface's at normal incidence, and the colour is that of its mirror reflection in daylight. They and ε are means over polarisations. The film is free-standing and has that mean ε, and the sunlight is AM1.5G. The sphere is far smaller than the wavelength, and a value for a range is a mean over photon energy. The dip is the lowest clear local minimum from 390 to 750 nm, and its place is only rough.", "Local fields would change ε most for light polarised perpendicular to its layers."], "caution": "Some of these results are doubtful; see the notes after them.", "structure": {"cell": {"a": 3.628, "b": 14.136, "c": 16.729}, "sites": [["Ni", "4c", 0, 0.211, 0.25], ["Nb", "8f", 0, 0.2726, 0.6128], ["Te", "4c", 0, 0.8339, 0.25], ["Te", "8f", 0, 0.0853, 0.1456], ["Te", "8f", 0, 0.3584, 0.0446]], "relaxed_in": "r²SCAN+rVV10", "starting_structure": "a guess, made by putting other elements into another crystal's structure, and relaxing or resizing it with learned potentials"}, "values": {"unscreened_plasma_energy_of_free_electrons_eV": null, "polarisation_of_plasmon_and_onset": "none, as they are those of the mean ε", "lowest_plasmon_eV": null, "interband_onset_eV": null, "reflectance_percent": {"450 nm": 35, "550 nm": 45, "633 nm": 45, "650 nm": 44}, "permittivity_at_633_nm": {"ε1": 6.4, "ε2": 15}, "dip_in_reflectance": {"wavelength_nm": 440, "reflectance_percent": 34}, "interband_ε2": {"0.5 eV": 15, "0.75 eV": 9.3, "1 eV": 19, "1.25 eV": 20, "1.5 eV": 18, "2 eV": 15, "3 eV": 8.9, "5 eV": 7.5}, "colour_CIELAB": {"L*": 73, "a*": -4, "b*": 11, "C*": 11}, "sunlight_absorbed_by_an_opaque_piece_percent": 56, "daylight_through_a_10_nm_film_percent": 34, "width_of_hyperbolic_range_eV": 0.0, "absorption_of_a_small_sphere_in_water_um2_per_um3": {"400 to 700 nm": 14, "700 to 1350 nm": 4.3}, "mean_interband_ε2_from_800_to_2500_nm": 16}, "ground_state": {"method": "r²SCAN+rVV10", "program": "dft", "energy_above_hull_meV_per_atom": 8, "magnetic_order": "none"}, "notes_on_the_results": {"notes": ["In this method it is a semimetal, whose few free carriers depend on how the Fermi level is smeared. Their plasma energy comes out about 1.0 eV (1.4 along a, 0.3 along b and 0.8 along c), which is too rough to count as a value, and the plasmon gets none either.", "Up to 8 eV, the mean ε₂ of the transitions between bands has local peaks of 20 at 1.2 eV and 11 at 3.9 eV. It is already over 1 at 0.3 eV, the lowest energy that is looked at, so no onset is given.", "At 633 nm, by axis, ε is 5.1 + 19i along a, 11 + 5.2i along b and 2.7 + 22i along c. Depending on the polarisation, it reflects 49% along a, 32% along b and 53% along c, a contrast of 21 points.", "The absorption of a small sphere of it in water has no strong, clear peak between 0.5 and 5 eV, but rises to 59 μm² per μm³ by 5 eV. The sphere's plasmon needs ε₁ near −3.5 and a small ε₂.", "From 4.87 eV to 6.39 eV, ε₁ is negative for one polarisation and positive for another, and that is the widest of several such stretches. But to count as hyperbolic it has to be larger in size than ε₂ in both, and no such range is 0.05 eV wide. Within that stretch it comes nearest at 5.64 eV, where ε is −0.98 + 6.1i along a, 1.9 + 8.2i along b and −1.2 + 5.8i along c."]}, "run_times": {"this_property": ["r²SCAN+rVV10 single point with independent-particle optics (16 atoms, 160 k-points, 274 bands, k·p interpolation between the k-points): 87 s on 16 vCPUs (AMD EPYC)."]}}